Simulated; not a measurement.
{"step": "Mo(C6H6)2* → Mo(cyclo[CCHCHCHCHCH])(C6H6)* + H*", "covered_by": "I*, 8 in the cell, or 4.8 a nm²", "abbreviations": {"C6H6": "benzene, C6H6"}, "face": "tetragonal MoSi₂(112)", "about": "Part of a network of reactions for the thermal atomic layer deposition of MoSi2 on itself. The slab was cut from the crystal at rev-vdW-DF2's lattice (a = 3.215, c = 7.867 Å), and is 8.3 Å thick, with its lowest 57% of atoms held and Si outermost. In rev-vdW-DF2 it had the lowest surface energy of 19 endings of 9 low-index faces that aren't polar, each in its smallest cell, at chemical potentials midway between those of the film's equilibria with its two neighbouring solids. In rev-vdW-DF2's tests of this slab with Cl, CO and an adatom, a finer k-mesh than the energies' moved an energy of adsorption by up to 0.02 eV (1.8%), a wider cell (where the site was the same) by 0.03 eV (2.3%), and more held layers by 0.09 eV (7.4%), where the percentages are of those energies' mean size. Its outer atoms shift off their symmetric places, in patterns that lie within 0.02 eV a cell of one another. The film is taken to be this form of the crystal, though it may grow in another, or be amorphous.", "method": "Plane-wave PAW DFT in our DFT code. rev-vdW-DF2 made the structures and vibrations, from starts that learned potentials proposed, and r²SCAN+rVV10, optB88-vdW and RPBE are single points on those structures. optB88-vdW is close kin to rev-vdW-DF2, so their agreement shows little. RPBE has no dispersion, so it binds large fragments too weakly, to the slab and to each other. A star marks what is adsorbed. Energies are electronic, with no zero-point energy unless they say so. PET-MAD ran with D3 dispersion. The slab is Mo32Si80, with its lowest 64 atoms held, in a cell of 1.65 nm² by 27.5 Å, with a dipole correction. Its k-mesh is 2×2 shifted for structures and 2×2 shifted for energies, which are extrapolated from a Gaussian smearing of 0.2 eV. Each energy had a search for lower electronic states. rev-vdW-DF2's also tested for a magnet, and the other methods have spin only where it found one. In a bond or a structure the slab's atoms are marked (s) and the layer's (l), and z is from the slab's highest atom under the layer alone. Atoms count as bonded within 1.22 times the sum of their covalent radii plus 0.1 Å, and hollows of different stacking aren't told apart. Wavenumbers are with the slab held still, so by the reduced mass the stretch of a bond to one of its atoms is too low, by up to about half where that atom is much the lighter. The layer is held still too, so the stretch of a heavy atom's bond to one of its light atoms can be several times too low. The layer's copies are spectators, and whatever the equation names is added to them. Every structure has that same count, which stay whole on the slab but are arranged anew, and its energy is taken against the layer alone, as its own search arranged it, which needn't be the lowest way. What is added can squeeze the spectators into the rest of a small cell, which can cost more than on a wide face at this coverage. Only a metal atom that is added, bare or in a complex, may bond to spectators, and not if one of its ligands is their like. Any other bond to one counts as another species, and so as another step. Whether such a layer would form, or last at a process's temperature, isn't tested here. Each reactant and product is at its lowest found, in a cell of its own with the whole layer. But Mo(C6H6)2* was sought by landing the free molecule, so a lower form may lie behind a barrier. A path may pass through such a form, and the values still count from the given one.", "the_layer_alone_in_rev-vdW-DF2": {"copies_by_their_bonds": {"I to 1 Si": 8}}, "search": "The learned potential PET-MAD began 18 scans and 40 guesses with the bonds half made, tried tops in 64 further arrangements of the spectators, and refined the lowest. DFT tried 3 of its lowest paths, and a lower one may exist. Moves between sites, of the spectators too, are taken to be faster than the step.", "known_errors": ["Against 15 barriers of small molecules on Ru, Rh, Ir and NiAl, derived from measurements (three are those of functionals that match molecular beams, one of them RPBE), the mean absolute error was 0.41 eV (46% of the mean size) in rev-vdW-DF2, 0.50 (55%) in r²SCAN+rVV10, 0.35 (39%) in optB88-vdW and 0.16 (18%) in RPBE. On average rev-vdW-DF2 put the 7 from the gas 0.56 eV (77%) too low, the 5 splittings on the surface 0.29 eV (31%) too low and the 3 recombinations 0.28 eV (22%) too high. In rev-vdW-DF2, 29 differences between them of over 0.2 eV (0.87 on average) were 58% off, and 86% had the right sign. So rev-vdW-DF2 missed our pass mark (0.2 eV and 25%, with differences under 50% off and 85% right in sign). RPBE met it. Trends between faces are barely tested. No measured case had a halogen, a precursor or a large ligand, or was on Mo or a silicide.", "In all 26 whole reactions that were checked against tabulated enthalpies (of metal halides, carbonyls and RuO₄), all four methods put the way from the gaseous precursor to the film too far uphill, by a mean 1.6 to 1.9 eV a molecule (47% to 57% of the mean size). Their spread doesn't show this error, and how it's shared among the steps is unknown.", "That check is of clean faces. Among spectators only two values were checked, water's binding among O on Ru and CO's barrier to burning among O on Rh (with 0.44 of a layer, against the measured 0.5), and the mean absolute error was 0.18 eV (20% of the mean size) in rev-vdW-DF2, 0.33 (37%) in r²SCAN+rVV10, 0.18 (21%) in optB88-vdW and 0.27 (30%) in RPBE. These are too few for a pass.", "A lower arrangement may exist. A fragment that is no step's reactant has seldom had such a start.", "Of 161 random states and tops on covered faces, a search twice as long from another seed found one lower by over 0.1 eV for 29 (18%), by 1.12 eV at most, and only a higher one for 25. It found one for 1 of the 2 that had none.", "In 14 random cases with no spin in the narrower cells, VASP's r²SCAN+rVV10 gave the saddles' heights over their two ends within 0.008 eV of this program's on average (1.0% of their mean size), and 0.04 eV at worst."], "outcome": "On the lowest proposed path DFT couldn't converge this step's saddle, so the barrier is only an estimate, which may be too high or too low. The top is no stationary point: DFT relaxed it with its reacting coordinates held where PET-MAD's path was highest, and with springs on any other bond within the adsorbate that was about to part. ", "in_rev-vdW-DF2": {"apart": {"Mo(C6H6)2*": "it lies clear of the slab"}, "at_the_top": {"bonds_to_the_slab_Å": {"C8–Si(s)": [1.97]}, "own_bonds_Å": {"Mo1–C2": 2.28, "Mo1–C4": 2.28, "C2–C4": 1.42, "Mo1–C6": 2.28, "C4–C6": 1.41, "Mo1–C8": 2.29, "C6–C8": 1.45, "Mo1–H9": 1.8, "Mo1–C10": 2.29, "C8–C10": 1.45, "Mo1–C12": 2.29, "C2–C12": 1.42, "C10–C12": 1.41, "Mo1–C14": 2.33, "Mo1–C16": 2.32, "C14–C16": 1.43, "Mo1–C18": 2.33, "C16–C18": 1.41, "Mo1–C20": 2.31, "C18–C20": 1.42, "Mo1–C22": 2.29, "C20–C22": 1.42, "Mo1–C24": 2.34, "C14–C24": 1.41, "C22–C24": 1.42}, "bader_charge_e": 0.06, "bader_charges_e": {"Mo1": 1.11, "C2": -0.12, "C4": -0.09, "C6": -0.12, "C8": -0.6, "C10": -0.11, "C12": -0.09, "C14": -0.1, "C16": -0.11, "C18": -0.09, "C20": -0.11, "C22": -0.12, "C24": -0.09}, "work_function_eV": {"the_layer_alone": 5.38, "with_it": 3.88}, "wavenumbers_cm-1": "490i 41 48 76 79 90 126 138 188 202 293 321 337 359 381 394 404 420 446 548 576 598 614 617 630 680 713 773 800 845 865 871 883 890 920 921 928 944 957 971 986 988 997 1001 1014 1034 1119 1124 1132 1132 1141 1236 1312 1330 1375 1400 1403 1416 1432 1446 1473 1487 1503 1647 3062 3065 3071 3078 3088 3093 3094 3097 3105 3115 3117", "to_the_nearest_spectators_Å": ["H25–I(l) 2.81", "H19–I(l) 2.90", "H15–I(l) 3.10"]}}, "notes": ["On the clean face's lowest proposed path DFT found no saddle, as it only falls towards the products, so there is no top to compare."], "doubts": ["The barrier to getting through the layer from the gas has no estimate here, and may be what limits this step.", "Some of these results are doubtful; see the notes after them."], "notes_on_the_results": {"doubts": ["Mo(C6H6)2* has no bond to the surface, but a Bader charge of +0.53 e in rev-vdW-DF2. The energy of such a transfer of charge depends on the cell's area, and these functionals tend to overstate it.", "The top, with the layer, moves an atom of the slab by about 0.83 Å, so it doesn't simply lie on the face as that was cut.", "Another path has a saddle in rev-vdW-DF2, at +0.92 eV from this top."]}, "run_times": ["a search for a fragment's layers with the learned potential PET-MAD (132 atoms): 2,333 s on 16 vCPUs (AMD EPYC).", "anneals by molecular dynamics, and relaxations with a learned potential, and not DFT (120 atoms): 35 s on one shared H100.", "relaxations with a learned potential, and not DFT (120 atoms): 1 s on one shared H100.", "rev-vdW-DF2 relaxation of a slab in our DFT code, 5 runs (120 atoms): 101 to 237 s each on 16 vCPUs (AMD EPYC, Intel Xeon).", "rev-vdW-DF2 single point on a slab in our DFT code, with a search for lower electronic states, 4 runs (120 to 145 atoms): 84 to 463 s each on 16 vCPUs (AMD EPYC, Intel Xeon).", "a search for a fragment's poses with the learned potential PET-MAD (137 atoms): 1,403 s on 16 vCPUs (AMD EPYC).", "a search for a step's saddles with the learned potential PET-MAD, 2 runs (137 to 145 atoms): 2,209 to 3,049 s each on 16 vCPUs (AMD EPYC).", "a search for a fragment's poses among spectators with the learned potential PET-MAD (145 atoms): 626 s on 16 vCPUs (AMD EPYC).", "rev-vdW-DF2 search for a saddle and its ends in our DFT code, with the learned potential PET-MAD choosing the steps (145 atoms): 3,125 s on 16 vCPUs (Intel Xeon).", "r²SCAN+rVV10 single point on a slab in our DFT code, with a search for lower electronic states, 2 runs (120 to 145 atoms): 136 to 204 s each on 16 vCPUs (AMD EPYC, Intel Xeon).", "optB88-vdW single point on a slab in our DFT code, with a search for lower electronic states, 2 runs (120 to 145 atoms): 51 to 70 s each on 16 vCPUs (AMD EPYC, Intel Xeon).", "RPBE single point on a slab in our DFT code, with a search for lower electronic states, 2 runs (120 to 145 atoms): 34 to 35 s each on 16 vCPUs (AMD EPYC).", "rev-vdW-DF2 force constants of an adsorbate by finite differences in our DFT code, 5 runs (145 atoms): 730 to 2,460 s each on 16 vCPUs (AMD EPYC, Intel Xeon)."]}